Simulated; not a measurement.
{"formula": "Y3RhO6", "space_group": "R-3", "property": "elastic stiffness", "method": {"name": "r²SCAN, from the stresses under strains of about 1% with the atoms relaxed, at 0 K", "program": "dft", "known_error": "In our tests of r²SCAN on semiconductors and insulators without moments, the bulk modulus was typically 6% from the measured one (167 crystals), and the shear modulus 4%, mostly too high (57)."}, "notes": ["The constants are the independent ones, in Voigt's notation, with x along a and y in the plane of a and b.", "The first three moduli are a polycrystal's, as Hill's means of Reuss's and Voigt's bounds, and they give the sound speeds and the Debye temperature. The hydrostatic bulk modulus is a single crystal's, in the limit of zero pressure. The minimum conductivity is Cahill's estimate of what vibrations alone would carry in the same solid fully disordered, at high temperature, and isn't the crystal's.", "An elastically stable crystal can still have unstable vibrations.", "The remaining notes are on the crystal's structure and ground state.", "In our tests on compounds of Rh, Ir, Pd, Pt or Au with oxygen or a halogen, the gap in r²SCAN was typically 30 to 50% narrower than HSE06's, which may itself be too wide."], "values": {"bulk_modulus_GPa": 153, "shear_modulus_GPa": 52.6, "young_modulus_GPa": 142, "poisson_ratio": 0.35, "elastically_stable": true, "elastic_constants_GPa": {"C11": 268, "C12": 122, "C13": 133, "C33": 148, "C44": 58.0, "C14": 1.0, "C15": 0.6}, "density_g_per_cm3": 5.66, "hydrostatic_bulk_modulus_GPa": 145, "bulk_modulus_bounds_GPa": [145, 162], "shear_modulus_bounds_GPa": [47.6, 57.6], "universal_anisotropy_index": 1.2, "bulk_over_shear_modulus": 2.92, "young_moduli_along_x_y_z_GPa": [149, 149, 57.6], "linear_compressibilities_along_x_y_z_per_TPa": [0.67, 0.67, 5.56], "longitudinal_sound_speed_km_per_s": 6.28, "transverse_sound_speed_km_per_s": 3.05, "mean_sound_speed_km_per_s": 3.42, "debye_temperature_K": 427, "minimum_lattice_thermal_conductivity_W_per_m_K": 1.2}, "structure": {"cell": {"a": 9.46, "c": 10.572}, "sites": [["Y", "18f", 0.0439, 0.2668, 0.1982], ["Rh", "3a", 0, 0, 0], ["Rh", "3b", 0, 0, 0.5], ["O", "18f", 0.0291, 0.1885, 0.885], ["O", "18f", 0.0296, 0.207, 0.4025]], "relaxed_in": "r²SCAN", "starting_structure": "a calculated one from the Alexandria database"}, "ground_state": {"method": "r²SCAN", "program": "dft", "energy_above_hull_meV_per_atom": 32, "magnetic_order": "none"}, "run_times": {"this_property": ["r²SCAN relaxation in a fixed cell for the elastic constants, 5 runs (20 atoms, 81 k-points): from 11 s (3 steps) to 21 s (4 steps) on 16 vCPUs (AMD EPYC), summing to 87 s."]}}